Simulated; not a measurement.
{"formula": "Ca4Mg[B4O6(OH)6](CO3)2", "space_group": "C2/m", "property": "electric field gradients and quadrupole couplings", "method": {"name": "r²SCAN+rVV10", "program": "dft", "known_error": "In our tests on 74 crystals, 83 quadrupole couplings of various elements lay typically 10% from the measured ones, and within 25% four times in five, though small ones can be far off."}, "notes": ["The gradients are for atoms at rest. Vzz is the tensor's principal value of largest size. A coupling is the size of eQVzz/h, for the isotope's tabulated quadrupole moment Q (Stone, IAEA, INDC(NDS)-0833, 2021). A site's number counts its element's sites in the structure's order.", "Our tests had no ²H. Where water or a CH₃, NH₃ or NH₄ group turns, a measured coupling is an average, and can be far smaller.", "The remaining notes are on the crystal's structure and ground state.", "The gap in r²SCAN+rVV10 is typically 20 to 30% too narrow, by our tests."], "caution": "Some of these results are doubtful; see the notes after them.", "values": {"sites": {"Ca": {"Vzz_1e21_V_per_m2": -2.15, "asymmetry": 0.82, "isotope": "43Ca", "quadrupole_coupling_size_MHz": 2.12, "highest_NQR_line_MHz": 0.423}, "Mg": {"Vzz_1e21_V_per_m2": 2.16, "asymmetry": 0.85, "isotope": "25Mg", "quadrupole_coupling_size_MHz": 10.4, "highest_NQR_line_MHz": 2.82}, "H1": {"Vzz_1e21_V_per_m2": 4.05, "asymmetry": 0.07, "isotope": "2H", "quadrupole_coupling_size_MHz": 0.28, "highest_NQR_line_MHz": 0.215}, "H2": {"Vzz_1e21_V_per_m2": 4.67, "asymmetry": 0.08, "isotope": "2H", "quadrupole_coupling_size_MHz": 0.323, "highest_NQR_line_MHz": 0.248}, "B1": {"Vzz_1e21_V_per_m2": -0.076, "asymmetry": 0.93, "Vzz_axis": "at 32° to its shortest bond (to O)", "isotope": "11B", "quadrupole_coupling_size_MHz": 0.074, "highest_NQR_line_MHz": 0.042}, "B2": {"Vzz_1e21_V_per_m2": -0.81, "asymmetry": 0.02, "Vzz_axis": "towards a neighbouring O", "isotope": "11B", "quadrupole_coupling_size_MHz": 0.79, "highest_NQR_line_MHz": 0.395}, "C": {"Vzz_1e21_V_per_m2": 3.24, "asymmetry": 0.1}, "O1": {"Vzz_1e21_V_per_m2": 5.86, "asymmetry": 0.0, "isotope": "17O", "quadrupole_coupling_size_MHz": 3.63, "highest_NQR_line_MHz": 1.09}, "O2": {"Vzz_1e21_V_per_m2": 12.4, "asymmetry": 0.56, "isotope": "17O", "quadrupole_coupling_size_MHz": 7.65, "highest_NQR_line_MHz": 2.18}, "O3": {"Vzz_1e21_V_per_m2": 11.3, "asymmetry": 0.97, "isotope": "17O", "quadrupole_coupling_size_MHz": 6.98, "highest_NQR_line_MHz": 1.85}, "O4": {"Vzz_1e21_V_per_m2": 14.0, "asymmetry": 0.85, "isotope": "17O", "quadrupole_coupling_size_MHz": 8.64, "highest_NQR_line_MHz": 2.34}, "O5": {"Vzz_1e21_V_per_m2": 7.98, "asymmetry": 0.77, "isotope": "17O", "quadrupole_coupling_size_MHz": 4.94, "highest_NQR_line_MHz": 1.36}, "O6": {"Vzz_1e21_V_per_m2": 12.1, "asymmetry": 0.81, "isotope": "17O", "quadrupole_coupling_size_MHz": 7.48, "highest_NQR_line_MHz": 2.04}}}, "structure": {"cell": {"a": 17.284, "b": 8.53, "c": 4.447, "beta": 101.36}, "sites": [["Ca", "8j", 0.1569, 0.2332, 0.1441], ["Mg", "2a", 0, 0, 0], ["H", "4i", 0.2181, 0, 0.6792], ["H", "8j", 0.0073, 0.3967, 0.2107], ["B", "4h", 0, 0.2288, 0.5], ["B", "4i", 0.099, 0, 0.614], ["C", "4i", 0.3102, 0, 0.2543], ["O", "4i", 0.1025, 0, 0.3029], ["O", "4i", 0.1804, 0, 0.8138], ["O", "4i", 0.3533, 0, 0.0501], ["O", "8j", 0.0455, 0.3271, 0.3255], ["O", "8j", 0.0569, 0.138, 0.7189], ["O", "8j", 0.2128, 0.3679, 0.6494]], "relaxed_in": "r²SCAN+rVV10", "starting_structure": "a calculated one from the Materials Project"}, "ground_state": {"method": "r²SCAN+rVV10", "program": "dft", "energy_above_hull_meV_per_atom": 32, "magnetic_order": "none"}, "notes_on_the_results": {"notes": ["By Löwdin's projections, B1's p orbital along the axis of Vzz holds 0.60 electrons, and the two across it 0.59 each on average; B2's p orbital along the axis of Vzz holds 0.62 electrons, and the two across it 0.59 each on average. These counts move charge from anions to cations, so they compare only between sites with like neighbours, and to about 0.03 electron. In our tests an imbalance of under 0.2 electron followed the gradient poorly.", "Where the asymmetry is near 1, Vzz's sign and axis say little."]}, "run_times": {"this_property": ["r²SCAN+rVV10 single point with electric field gradients (35 atoms, 135 k-points): 14 s on 16 vCPUs (AMD EPYC).", "r²SCAN+rVV10 single point (35 atoms, 135 k-points): 20 s on 16 vCPUs (AMD EPYC).", "Together these used 9.1 vCPU-minutes."]}}